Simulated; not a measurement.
{"formula": "Cs5Se2I", "space_group": "I4/mcm", "property": "relaxed structure and formation energy", "method": {"name": "r²SCAN+rVV10", "program": "dft"}, "notes": ["A learned potential took the relaxation's first steps, and DFT finished it. No distortion of lower symmetry was looked for, except any that an order of spins or orbitals brings, so the crystal may be unstable against one.", "The values with spin–orbit coupling rest on a further run, with no atom moved. All the others leave it out.", "The hull is built from a list of measured and predicted phases of these elements, in the same method. Most of those were relaxed by a learned potential and then loosely by DFT, which in a few left the potential's cell as it was.", "A label such as Cs1 counts that element's sites, in the structure's order.", "The formation energy is relative to bcc Cs, trigonal Se and solid I₂.", "Our list of phases has no other structure of this formula, so none was compared.", "The gap in r²SCAN+rVV10 is typically 20 to 30% too narrow, by our tests."], "structure": {"cell": {"a": 9.828, "c": 15.058}, "sites": [["Cs", "4c", 0, 0, 0], ["Cs", "16l", 0.1452, 0.6452, 0.1352], ["Se", "8h", 0.3428, 0.8428, 0], ["I", "4a", 0, 0, 0.25]], "relaxed_in": "r²SCAN+rVV10", "before_relaxation": {"source": "a calculated one from the Open Quantum Materials Database", "space_group": "I4/mcm", "cell": {"a": 9.982, "c": 16.137}, "sites": [["Cs", "4c", 0, 0, 0], ["Cs", "16l", 0.1469, 0.6469, 0.1275], ["Se", "8h", 0.3437, 0.8437, 0], ["I", "4a", 0, 0, 0.25]]}}, "values": {"formation_energy_eV_per_atom": -1.406, "energy_above_hull_meV_per_atom": 34, "cohesive_energy_eV_per_atom": 2.75, "band_gap_eV": 2.1, "gap_is_direct": true, "least_direct_gap_eV": 2.1, "density_g_per_cm3": 4.34, "volume_Å3_per_atom": 45.46, "magnetic_order": "none", "formation_energy_with_spin_orbit_eV_per_atom": -1.403, "band_gap_with_spin_orbit_eV": 2.03, "least_direct_gap_with_spin_orbit_eV": 2.03, "dimensions_of_bonding": 3, "is_polar": false, "nearest_neighbours_Å": {"Cs–Se": 3.42, "Cs–I": 3.76}, "neighbours": {"Cs1": "4 Se at 3.71 Å and 2 I at 3.76 Å [CsSe₄I₂ octahedron]", "Cs2": "3 Se (1 at 3.42 and 2 at 3.60 Å), 2 Cs at 4.04 and 4.07 Å and 2 I at 4.15 Å", "Se": "8 Cs (2 at 3.42, 4 at 3.60 and 2 at 3.71 Å)", "I": "10 Cs (2 at 3.76 and 8 at 4.15 Å)"}, "lowest_mixture_of_other_formulas": [{"formula": "Cs2Se", "space_group": "Pnma", "share_of_atoms": 0.75, "formation_energy_eV_per_atom": -1.319, "structure_is_from": "the Materials Project"}, {"formula": "CsI", "space_group": "Pm-3m", "share_of_atoms": 0.25, "formation_energy_eV_per_atom": -1.802, "structure_is_from": "the Materials Project"}], "energy_above_that_mixture_meV_per_atom": 34}, "notes_on_the_results": {"notes": ["No moments survive from a start with parallel spins.", "The band gap is direct, at Γ."], "on_the_method": {"known_error": "On compounds with a large volume per atom in our tests, it missed measured formation enthalpies by 0.06 eV per atom and volumes by 1.7% on average. Its competing phases and elements may have used any of our builds. Put on one zero, their energies agreed within 0.13 meV per atom in nine of ten, but about one magnetic run in fifty ended in another state."}}, "run_times": {"relaxation_and_ground_state": ["The learned potential PET-MAD, first guess at the structure, which DFT may not use (16 atoms): 8 s on 4 vCPUs (AMD EPYC).", "r²SCAN+rVV10 single point, 2 runs (16 atoms): 11 s (2×2×2 k-mesh) and 31 s (16 k-points, spin-polarised) on 4 vCPUs (Intel Xeon).", "r²SCAN+rVV10 relaxation, 3 runs (16 atoms): from 9 s (16 k-points, 2 steps) to 19 s (16 k-points, 7 steps) on 16 vCPUs (Intel Xeon), summing to 42 s.", "r²SCAN+rVV10 single point with band energies, 2 runs (16 atoms, 16 k-points): 8 s (bands at 11 k-points) and 21 s (bands at 32 k-points) on 16 vCPUs (Intel Xeon).", "r²SCAN+rVV10+SOC single point with band energies (16 atoms, 2×2×2 k-mesh, bands at 8 k-points): 20 s on 16 vCPUs (Intel Xeon).", "Together these used 28 vCPU-minutes."]}}